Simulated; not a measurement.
{"formula": "MgPt2O6", "space_group": "P-31m", "property": "optical response and colour of a metal", "method": {"name": "r²SCAN", "program": "dft", "known_error": "In our tests on 21 metals, its reflectance near 633 nm missed the measured one by 4 percentage points in the median, but by 19 to 28 in copper, TiN and AuAl₂, and in an earlier test by 38 in VN."}, "notes": ["The spectrum is that of independent particles, without local fields or spin–orbit coupling. The free electrons' damping isn't calculated, but taken as 0.1 eV. The transitions between bands are smeared by 0.1 eV, and their lifetimes, which would smooth peaks and dips, are left out.", "A reflectance is a flat surface's at normal incidence, and the colour is that of its mirror reflection in daylight. They and ε are means over polarisations. The film is free-standing and has that mean ε, and the sunlight is AM1.5G. The sphere is far smaller than the wavelength, and a value for a range is a mean over photon energy. The dip is the lowest clear local minimum from 390 to 750 nm, and its place is only rough.", "These are the figures of the magnetic order that is given, and can change much with that order. The plasma energy and colour can be far off if the moments are false.", "The remaining notes are on the crystal's structure and ground state.", "Without a U, r²SCAN can turn an insulating oxide or halide with moments into a metal.", "r²SCAN can give a metal moments that are too large, or that the real one lacks, and can choose the wrong order."], "caution": "Some of these results are doubtful; see the notes after them.", "values": {"unscreened_plasma_energy_of_free_electrons_eV": null, "polarisation_of_plasmon_and_onset": "none, as they are those of the mean ε", "lowest_plasmon_eV": null, "interband_onset_eV": null, "reflectance_percent": {"450 nm": 20, "550 nm": 17, "633 nm": 15, "650 nm": 16}, "permittivity_at_633_nm": {"ε1": 3.9, "ε2": 2.7}, "dip_in_reflectance": {"wavelength_nm": 600, "reflectance_percent": 14}, "interband_ε2": {"0.5 eV": 25, "0.75 eV": 14, "1 eV": 5.5, "1.25 eV": 1.4, "1.5 eV": 1.1, "2 eV": 2.4, "3 eV": 3.3, "5 eV": 5.3}, "colour_CIELAB": {"L*": 48, "a*": -4, "b*": -6, "C*": 7}, "sunlight_absorbed_by_an_opaque_piece_percent": 73, "daylight_through_a_10_nm_film_percent": 77, "width_of_hyperbolic_range_eV": 0.08, "absorption_of_a_small_sphere_in_water_um2_per_um3": {"400 to 700 nm": 6.8, "700 to 1350 nm": 13}, "mean_interband_ε2_from_800_to_2500_nm": 8.1}, "structure": {"cell": {"a": 5.145, "c": 4.316}, "sites": [["Mg", "1a", 0, 0, 0], ["Pt", "2d", "1/3", "2/3", 0.5], ["O", "6k", 0.3473, 0, 0.2578]], "relaxed_in": "r²SCAN", "starting_structure": "a calculated one from the Alexandria database"}, "ground_state": {"method": "r²SCAN", "program": "dft", "energy_above_hull_meV_per_atom": 91, "magnetic_order": "ferromagnetic"}, "notes_on_the_results": {"notes": ["In this method it is a semimetal, whose few free carriers depend on how the Fermi level is smeared. Their plasma energy comes out about 1.5 eV (1.2 across c and 1.8 along c), which is too rough to count as a value, and the plasmon gets none either.", "Up to 8 eV, the mean ε₂ of the transitions between bands has local peaks of 3.6 at 1.8 eV, 3.9 at 3.3 eV and 11 at 6.0 eV. It is already over 1 at 0.3 eV, the lowest energy that is looked at, so no onset is given.", "At 633 nm, by axis, ε is 4.7 + 3.7i across c and 2.3 + 0.58i along c. Depending on the polarisation, it reflects 20% across c and 5% along c, a contrast of 16 points by the unrounded values.", "Between 0.5 and 5 eV, a small sphere of it in water absorbs with its most prominent peak at 1.08 eV, where its cross-section for each volume is 30 μm² per μm³ and ε is −2.3 + 3.0i for the polarisation that absorbs most. The sphere's plasmon needs ε₁ near −3.5 and a small ε₂.", "From 1.21 eV to 1.29 eV the crystal is hyperbolic: ε₁ is negative for one polarisation and positive for another, and in both larger in size than ε₂. The loss matters least at 1.22 eV, where ε is 1.6 + 1.3i across c and −2.8 + 2.3i along c. Its lower end is set by the positive ε₁, and just beyond it ε is 1.1 + 1.3i across c. Its upper end is set by the negative ε₁, and just beyond it ε is −1.8 + 1.8i along c.", "The remaining notes are on the crystal's structure and ground state.", "The Pt ions lie on a symmetry axis and, by a rough count from the net moment, may have their d level partly filled, and no run started from a Jahn–Teller distortion that alternates from ion to ion. So r²SCAN could have missed a gap that needs such a distortion, or an order of the orbitals or charges.", "Spin–orbit coupling takes the ground state's density of states at the Fermi level from 0.26 to 0.38 per eV per atom."]}, "run_times": {"this_property": ["r²SCAN single point with independent-particle optics (9 atoms, 1,200 k-points, 86 bands, k·p interpolation between the k-points, spin-polarised): 41 s on 16 vCPUs (AMD EPYC)."]}}